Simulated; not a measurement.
{"formula": "BaF2", "space_group": "Fm-3m", "property": "the optical frequencies, with the atoms that move in each", "method": {"name": "lattice dynamics at Γ, starting from the crystal as relaxed in BEEF-vdW", "program": "VASP 6.6.1", "run_in": "BEEF-vdW", "as_run": ["VASP calculated the vibrations at Γ from displacements in BEEF-vdW, for the relaxed crystal."], "in_general": "The harmonic frequencies at the zone centre of the primitive cell are calculated in the ground state's own method and magnetic order, for a metal or an insulator. They leave out the longitudinal shift, anharmonicity and the rest of the zone, so they can't show that a crystal is stable. Against 15 or more crystals' measurements, r²SCAN's and HSE06's highest frequency was typically 2 or 3% off, more if soft. Our DFT code gives the force constants, or VASP the forces on displaced atoms, from which our own scripts take them. The scripts impose the crystal's symmetry and the acoustic sum rule, and find the modes."}, "notes": ["VASP calculated the vibrations at Γ from displacements in BEEF-vdW, for the relaxed crystal."], "structure": {"cell": {"a": 6.312}, "sites": [["Ba", "4a", 0, 0, 0], ["F", "8c", 0.25, 0.25, 0.25]], "relaxed_in": "BEEF-vdW", "starting_structure": "a measured one from the Crystallography Open Database"}, "values": {"lowest_optical_vibration_at_Γ_in_cm⁻¹": 159, "highest_vibration_at_Γ_without_the_longitudinal_shift_in_cm⁻¹": 227}, "notes_on_the_results": {"notes": ["Optical vibrations at Γ in cm⁻¹, each with the element that has the largest share of its kinetic energy: 159 (×3, 78% F), 227 (×3, 100% F). In a polar crystal these are the transverse frequencies.", "Each element's frequency in cm⁻¹, if one of its atoms moved in every primitive cell, all in step, with the other atoms held, as a root mean square over sites and directions: Ba 74 and F 189. The root mean square of all the frequencies at Γ, with the three acoustic ones as zero, is 160 cm⁻¹."]}, "run_times": {"this_calculation": ["VASP, BEEF-vdW forces in one displaced cell for Γ phonons, 2 runs (3 atoms, 5×5×5 k-mesh): 24 to 27 s each on 16 vCPUs."]}}